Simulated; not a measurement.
{"formula": "CuSe2O5", "space_group": "C2/c", "property": "orbital make-up of the electronic states", "method": {"name": "r²SCAN+rVV10, with Löwdin's projections of the states", "program": "our DFT code", "known_error": "In our tests on 61 crystals, our DFT code and VASP agreed within 0.05 eV on a centre and 1 point on a share nine times in ten, but another choice of orbitals often changes a share by 10 to 60% of itself, and typically moves a centre by 0.1 eV, or by 0.3 for an early metal's d and 0.7 for a metal's p."}, "notes": ["Our DFT code projects the states on free atoms' orbitals, made orthogonal by Löwdin's method, and our own script averages over energy, so counts and shares are approximate.", "A shell's centre is the mean energy of the middle 80% of its filled states, over all its element's atoms, and its marks are the means around their 10% and 90% points. Its count includes its share of the bonds, so a formally empty shell has one too.", "What a shell has below the lowest energy that is counted, as in the 2s bands of N, O and F, is left out, so its count can be short.", "Energies are from the valence-band top, and states are counted down to −12 eV. A shell may have gaps between its marks, so its centre is a mean and needn't be a level. Weight in a distant band can pull a mark far out, and the centre too.", "The shares of the highest filled and the lowest empty state are means over any states that are degenerate with them. Those within 0.3 eV can differ, since a flatter band nearby can outweigh that state.", "The rest of the states lies in shells that aren't named, such as most elements' outer s, or in no orbital, as between the atoms. Most metals' empty p shells aren't projected on, so their neighbours' counts and shares take in part of that weight.", "These states are calculated without spin–orbit coupling, which would split Se 4p.", "The remaining notes are on the crystal's structure and ground state.", "Without a U, the gap in r²SCAN+rVV10 of a compound with moments on an open d shell can be several times too narrow.", "r²SCAN+rVV10 can choose the wrong magnetic order, or give one to a crystal that really has none."], "values": {"filled_shells": {"Cu 3d": {"electrons_per_atom": 9.2, "centre_eV": -1.94, "lower_mark_eV": -4.3, "upper_mark_eV": -0.6}, "Se 4p": {"electrons_per_atom": 2.0, "centre_eV": -5.44, "lower_mark_eV": -7.5, "upper_mark_eV": -2.1}, "O 2p": {"electrons_per_atom": 4.8, "centre_eV": -3.58, "lower_mark_eV": -7.0, "upper_mark_eV": -1.2}}, "shares_within_0.3_eV_of_the_valence_band_top_percent": {"O 2p": 50, "Cu 3d": 32, "Se 4p": 9, "the rest": 9}, "shares_within_0.3_eV_of_the_conduction_band_bottom_percent": {"Cu 3d": 58, "O 2p": 26, "Se 4p": 8, "the rest": 8}, "shares_of_the_highest_filled_state_percent": {"O 2p": 54, "Cu 3d": 29, "Se 4p": 8, "the rest": 9}, "shares_of_the_lowest_empty_state_percent": {"Cu 3d": 59, "O 2p": 22, "Se 4p": 10, "the rest": 8}}, "structure": {"cell": {"a": 12.25, "b": 4.916, "c": 7.764, "beta": 112.13}, "sites": [["Cu", "4a", 0, 0, 0], ["Se", "8f", 0.1417, 0.4394, 0.3323], ["O", "4e", 0, 0.6198, 0.25], ["O", "8f", 0.1261, 0.2307, 0.1549], ["O", "8f", 0.1268, 0.2298, 0.4937]], "relaxed_in": "r²SCAN+rVV10", "starting_structure": "a measured one from the Crystallography Open Database"}, "ground_state": {"method": "r²SCAN+rVV10", "program": "our DFT code", "energy_above_hull_meV_per_atom": 0, "magnetic_order": "antiferromagnetic"}, "run_times": {"this_property": ["Our DFT code, r²SCAN+rVV10 single point with density of states (32 atoms, 60 k-points, 440-point k-mesh for the density of states, spin-polarised): 2.7 min on 16 vCPUs (Intel Xeon)."]}}